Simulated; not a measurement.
{"formula": "Bi4Si3O12", "space_group": "I-43d", "property": "the elastic constants, and the bulk, shear and Young's moduli", "method": {"name": "small strains, starting from the crystal as relaxed in r²SCAN+D3", "program": "our DFT code", "run_in": "r²SCAN+D3", "as_run": ["Our DFT code strained the relaxed crystal, in r²SCAN+D3."], "in_general": "The cell is strained slightly along each independent direction, its atoms are relaxed, and the elastic constants are read from the stresses, in the ground state's own method and magnetic order. The moduli are Hill's means for a dense polycrystal at 0 K. They say how a perfect crystal gives at first, and nothing of when it yields or breaks. Our DFT code, VASP or ABINIT gives the forces and stresses, and our own scripts fit the constants to them. Outside our DFT code they also relax the atoms, and they correct VASP's stress for its cutoff."}, "notes": ["Our DFT code strained the relaxed crystal, in r²SCAN+D3."], "values": {"bulk_modulus_in_GPa": 71, "shear_modulus_in_GPa": 58, "Young's_modulus_in_GPa": 136}, "structure": {"cell": {"a": 10.253}, "sites": [["Bi", "16c", 0.0822, 0.0822, 0.0822], ["Si", "12a", 0.375, 0, 0.25], ["O", "48e", 0.0376, 0.1185, 0.6903]], "relaxed_in": "r²SCAN+D3", "starting_structure": "a measured one from the Crystallography Open Database"}, "notes_on_the_results": {"notes": ["Elastic constants in GPa (atoms relaxed under strains of about 1%): C₁₁ = 154, C₁₂ = 29.7, C₄₄ = 54.9.", "A polycrystal, by Hill's mean: bulk modulus 71.2 GPa, shear modulus 57.7 GPa, Young's modulus 136 GPa, Poisson's ratio 0.18."]}, "run_times": {"this_calculation": ["Our DFT code, r²SCAN+D3 relaxation in a fixed cell for the elastic constants, 3 runs (38 atoms, 32 k-points): from 18 s (2 steps) to 90 s (8 steps) on 16 vCPUs (AMD EPYC), summing to 2.8 min."]}}